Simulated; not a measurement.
{"formula": "GaF3", "space_group": "Cmcm", "property": "effective masses", "method": {"name": "r²SCAN without spin–orbit coupling or phonons, as the bare bands' conductivity masses, averaged over each edge's carriers at 300 K", "program": "The DFT code and BoltzTraP2 26.3.1", "known_error": "We have no test on bands as narrow as its holes', whose masses depend strongly on the functional, and whose real carriers often hop as small polarons, while in our tests the electrons' masses of 12 semiconductors were 8% off HSE06's."}, "notes": ["A carrier's mass is the harmonic mean over directions.", "The distance to the next band is the least at one k-point, among the states within 0.1 eV of the edge.", "The remaining notes are on the crystal's structure and ground state.", "The gap of a halide in r²SCAN is typically 25 to 35% too narrow, by our tests."], "values": {"electron_mass_mₑ": 0.52, "electron_masses_by_direction_mₑ": {"along a": 0.5, "along c": 0.52, "along b": 0.53}, "electron_density_of_states_mass_mₑ": 0.52, "effective_density_of_conduction_states_at_300_K_per_cm3": 9.3e+18, "conduction_bottom_at": "Γ", "distance_to_the_next_conduction_band_eV": 2.51, "hole_mass_mₑ": 11, "hole_masses_by_direction_mₑ": {"along c": 7.1, "along b": 9.8, "along a": 30}, "hole_density_of_states_mass_mₑ": 11, "effective_density_of_valence_states_at_300_K_per_cm3": 9.1e+20, "valence_top_at": "Γ", "distance_to_the_next_valence_band_eV": 0.01}, "structure": {"cell": {"a": 7.204, "b": 12.325, "c": 7.284}, "sites": [["Ga", "4a", 0, 0, 0], ["Ga", "8d", 0.25, 0.25, 0], ["F", "4c", 0, 0.0413, 0.25], ["F", "8f", 0, 0.2841, 0.0512], ["F", "8g", 0.2098, 0.7163, 0.25], ["F", "16h", 0.1862, 0.104, 0.5468]], "relaxed_in": "r²SCAN", "starting_structure": "a calculated one from the Materials Cloud three-dimensional crystals database, as copied in the data set Massive Atomic Diversity"}, "ground_state": {"method": "r²SCAN", "program": "dft", "energy_above_hull_meV_per_atom": 10, "magnetic_order": "none"}, "notes_on_the_results": {"notes": ["The remaining notes are on the crystal's structure and ground state.", "The crystal lies 10 meV per atom above another structure of this formula, a measured one (COD 8100893) in space group R-3c."]}, "run_times": {"this_property": ["r²SCAN single point with band energies, 5 runs (24 atoms, 36 k-points): from 6 s (bands at 39 k-points) to 31 s (bands at 320 k-points) on 16 vCPUs (AMD EPYC), summing to 97 s.", "r²SCAN single point with band energies (24 atoms, 36 k-points, bands at 19 k-points): 16 s on 4 vCPUs (AMD EPYC).", "BoltzTraP2, band interpolation and Boltzmann transport (24 atoms, 17 bands, 408 irreducible k-points): 22 s on 4 vCPUs (AMD EPYC).", "Together these used 28 vCPU-minutes."]}}